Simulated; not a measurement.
{"formula": "Hf3ZnIn2", "space_group": "P4/mmm", "property": "Bader charges", "method": {"name": "r²SCAN, with Bader's analysis of the density", "program": "our DFT code", "known_error": "In our tests on over 100 crystals, our DFT code's and VASP's mean charges of an element differed by 0.01 e in the median, and by about 0.3 e at most, in perchlorates, where our DFT code's match a calculation with all the electrons."}, "notes": ["Sites are numbered by element in the order of the structure's list, and are given only where an element's atoms differ by 0.05 e or more.", "A Bader charge is not an oxidation state: in a salt it's usually smaller, and in an alloy it also counts how the atoms share the space.", "Our own script averages the atoms' charges, and gives any maximum of the density on a bond between two like atoms of a non-metal or metalloid to those atoms.", "Electrons between the atoms, as in an electride, count as an atom's unless the density has a maximum there.", "The values leave out spin–orbit coupling."], "values": {"mean_charges_e": {"Hf": 0.86, "Zn": -1.01, "In": -0.79}, "charges_of_unlike_sites_e": {"Hf1": 0.8, "Hf2": 0.89}, "mean_basin_volumes_Å3": {"Hf": 17.9, "Zn": 18.8, "In": 24.1}}, "structure": {"cell": {"a": 3.08, "c": 12.725}, "sites": [["Hf", "1a", 0, 0, 0], ["Hf", "2g", 0, 0, 0.3532], ["Zn", "1d", 0.5, 0.5, 0.5], ["In", "2h", 0.5, 0.5, 0.1754]], "relaxed_in": "r²SCAN", "starting_structure": "a calculated one from the Alexandria database"}, "ground_state": {"method": "r²SCAN", "program": "our DFT code", "energy_above_hull_meV_per_atom": 30, "magnetic_order": "none"}, "run_times": {"this_property": ["Our DFT code, r²SCAN single point with Bader charges (6 atoms, 768 k-points): 23 s on 4 vCPUs (AMD EPYC)."]}}